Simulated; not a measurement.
{"formula": "V2O2(OH)3", "space_group": "Cm", "property": "magnetic ground state among collinear orders", "method": {"name": "r²SCAN+U+rVV10 (U = 1 eV on V)", "program": "dft", "known_error": "On oxides and halides with a U in our tests, it told rightly whether a magnet has a net moment or is an antiferromagnet in 158 of 184, missed measured ordered moments by 0.3 μB on average, and gave an order to 10 of 11 that really have none. Its competing phases and elements may have used any of our builds. Put on one zero, their energies agreed within 0.13 meV per atom in nine of ten, but about one magnetic run in fifty ended in another state."}, "notes": ["The moments are spins alone, and a site's is that within a sphere whose radius is about 0.4 of its atom's shortest bond.", "A label such as V1 counts that element's sites, in the structure's order.", "In our tests on oxides, the gap in r²SCAN with a U missed measured ones by 0.5 eV on average, and was about as often too wide as too narrow."], "caution": "Some of these results are doubtful; see the notes after them.", "values": {"magnetic_order": "antiferromagnetic", "kind_of_order_is_decided_in_this_method": true, "net_moment_μB_per_formula_unit": 0.0, "site_moments_μB": {"V1": [0.94, -0.94], "V2": [1.34, -1.34], "O1": [0.19, -0.19]}, "list_of_orders": [{"order": "the ground state's order (spins opposed in all of the V1–V1 pairs at 3.01 Å, none of the V1–V2 pairs at 3.59 Å, all at 4.64 Å and half at 5.29 Å)", "energy_meV_per_magnetic_atom": -2.9}, {"order": "spins opposed in all of the V1–V1 pairs at 3.01 Å, none of the V1–V2 pairs at 3.59 Å, none at 4.64 Å and half at 5.29 Å", "energy_meV_per_magnetic_atom": -2.4}, {"order": "spins opposed in half of the V1–V1 pairs at 3.01 Å, none of the V1–V2 pairs at 3.59 Å, half at 4.64 Å and half at 5.29 Å", "energy_meV_per_magnetic_atom": -1.4}, {"order": "parallel spins", "energy_meV_per_magnetic_atom": 0}, {"order": "spins opposed in all of the V1–V1 pairs at 3.01 Å, all of the V1–V2 pairs at 3.59 Å, none at 4.64 Å and half at 5.29 Å", "energy_meV_per_magnetic_atom": 87}]}, "structure": {"cell": {"a": 12.123, "b": 2.996, "c": 4.757, "beta": 99.38}, "sites": [["V", "2a", 0, 0, 0], ["V", "2a", 0.2746, 0, 0.8092], ["O", "2a", 0.1286, 0, 0.9129], ["O", "2a", 0.437, 0, 0.7314], ["O", "2a", 0.5245, 0, 0.2831], ["O", "2a", 0.7321, 0, 0.5197], ["O", "2a", 0.8333, 0, 0.051], ["H", "2a", 0.4635, 0, 0.5402], ["H", "2a", 0.6049, 0, 0.3817], ["H", "2a", 0.7744, 0, 0.3575]], "relaxed_in": "r²SCAN+U+rVV10 (U = 1 eV on V)", "starting_structure": "a calculated one from the Materials Project"}, "ground_state": {"method": "r²SCAN+U+rVV10", "program": "dft", "energy_above_hull_meV_per_atom": 6}, "notes_on_the_results": {"notes": ["By their coarse meshes of k-points, the list's energies can be several meV off.", "Spins are opposed in all of the V1–V1 pairs at 3.00 Å and in all of the V2–V2 pairs at 3.00 Å. The spins form alternating (111) layers, 2.4 Å apart. The pairs that O bridges at over 140° are V–O–V at 3.59 Å (179°), all parallel.", "This is the lowest state found from 16 collinear starts. The list's distances and energies, per V, are from rougher runs with fewer k-points, on the structure relaxed from parallel spins. With the two compared states relaxed and with the full k-points, this state lies 6.1 meV per V below parallel spins. The list leaves out further states, from −1.3 up.", "The electrons with a U may settle in several states, and this is the lowest that a search found in this cell."]}}